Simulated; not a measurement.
{"material": "amorphous Ba₀.₈Zr₀.₂O₁.₂ on monolayer WSe₂", "family": "amorphous insulators on monolayer channels", "design": {"channel": "WSe2", "host": "Ba", "guest": "Zr", "share": 0.2, "nitrogen": 0}, "what": "one cell of amorphous Ba₀.₈Zr₀.₂O₁.₂", "formula": "Ba32Zr8O48", "method": "Quenched from the melt with the learned potential PET-MAD, which also gave the vibrations, and relaxed with its cell in r²SCAN (our DFT code). The gap with vibrations is from one snapshot, so its difference from the gap at rest is noisy. A gap is at Γ. It passes over one filled level for every 20 anions, and up to as many empty ones that are spread over fewer than ten atoms. Our DFT code is version 0.2.0, and VASP is version 6.6.1, in our patched build r10. PET-MAD gives forces in two ways, as the gradient of its energy and by a quicker direct prediction, which needn't agree with it. This cell was quenched with the gradient, and the glasses in the method's own check against measurements with the direct forces. The optical permittivity is from r²SCAN in VASP.", "check_against_measurements": {"summary": "This method failed its check, against 20 barriers for holes by photoemission on MoS₂ and WS₂ of one or more layers. A change of insulator was 1.31 eV off (root mean square), where 0.5 was allowed and predicting no change gives 1.28. The values were 1.0 eV off, and the worst, one each of TiO₂ and ZnO, 2.5 eV. Three changes of channel on silica were 0.95 eV off, against 0.57. Six conduction edges by internal photoemission were from 0.4 eV too low to 1.4 eV too high. These figures are from before hydrogen was tethered to the anions in the melt. The channel's gap, which the barrier for electrons subtracts, is unchecked, as are the density, the permittivity and the bonds.", "properties": {}}, "caveats": ["By our own rule, a cell is partly crystallised if its cations' strongest Bragg peak is over half a perfect crystal's. Glassy ones have 0.15 to 0.4 of it, and some lie between.", "The hybrid's gaps of these glasses can miss those of real films by about 2 eV either way. Silica's is 9.9 eV against a measured 8.9 (Afanas'ev and Stesmans, 2000)."], "quench_ps": 13.8, "partly_crystallised": false, "density_g_cm3": 5.178, "optical_permittivity_zz": 3.629, "gap_ev": {"r2scan": 2.765, "hse06": 3.673, "dielectric_dependent_pbe0": 4.611, "dielectric_dependent_pbe0_with_vibrations": 4.525}, "cations": {"Ba": {"anions_around": 5.25, "median_bond_angstrom": 2.667}, "Zr": {"anions_around": 5.25, "median_bond_angstrom": 2.091}}, "largest_force_left_ev_angstrom": 0.044, "structure_from_learned_potential": {"lattice_angstrom": [[12.367, 0.0, 0.0], [0.0, 12.367, 0.0], [0.0, 0.0, 12.367]], "sites_fractional": [["Ba", 0.5407, 0.609, 0.1326], ["O", 0.5807, 0.6414, 0.4211], ["O", 0.0972, 0.5896, 0.8631], ["Ba", 0.4581, 0.8026, 0.4932], ["O", 0.6601, 0.7903, 0.1048], ["Zr", 0.7804, 0.4436, 0.0875], ["Ba", 0.7369, 0.2304, 0.6734], ["O", 0.7959, 0.3366, 0.9504], ["Ba", 0.6783, 0.9023, 0.6772], ["O", 0.7897, 0.7421, 0.6995], ["O", 0.5192, 0.2193, 0.2354], ["O", 0.2108, 0.6824, 0.1131], ["Ba", 0.764, 0.0637, 0.4193], ["Ba", 0.4226, 0.3587, 0.7667], ["O", 0.7409, 0.5497, 0.2118], ["O", 0.1569, 0.3903, 0.7385], ["O", 0.8523, 0.0195, 0.0382], ["Ba", 0.0605, 0.2981, 0.2804], ["Ba", 0.9886, 0.7324, 0.7337], ["O", 0.6073, 0.9409, 0.4559], ["O", 0.6119, 0.3049, 0.8177], ["Ba", 0.917, 0.1993, 0.0523], ["Ba", 0.1773, 0.0341, 0.3989], ["O", 0.3603, 0.2753, 0.9611], ["Zr", 0.3811, 0.2913, 0.2739], ["O", 0.1423, 0.8592, 0.2885], ["O", 0.9381, 0.4553, 0.1596], ["Ba", 0.2515, 0.102, 0.1075], ["O", 0.6558, 0.2193, 0.4935], ["O", 0.2395, 0.3091, 0.1893], ["O", 0.2856, 0.7131, 0.7518], ["Ba", 0.9655, 0.4261, 0.5577], ["O", 0.4728, 0.7098, 0.9313], ["O", 0.8211, 0.049, 0.6264], ["Ba", 0.2185, 0.1815, 0.8403], ["O", 0.0891, 0.5914, 0.6179], ["O", 0.8128, 0.4858, 0.4354], ["Ba", 0.6483, 0.3632, 0.3428], ["O", 0.3325, 0.9645, 0.5012], ["Ba", 0.4534, 0.1348, 0.5154], ["O", 0.0779, 0.9166, 0.6891], ["O", 0.0642, 0.1048, 0.183], ["O", 0.0553, 0.2336, 0.4811], ["Ba", 0.6896, 0.5946, 0.5979], ["Ba", 0.719, 0.7609, 0.3098], ["O", 0.8302, 0.5476, 0.9513], ["O", 0.3618, 0.8939, 0.1535], ["O", 0.7654, 0.9494, 0.2346], ["Ba", 0.6994, 0.7087, 0.9026], ["Zr", 0.8924, 0.5364, 0.3038], ["O", 0.628, 0.4691, 0.0117], ["Ba", 0.4636, 0.915, 0.9608], ["Zr", 0.2655, 0.7842, 0.2227], ["Ba", 0.298, 0.4518, 0.0473], ["O", 0.317, 0.1835, 0.6625], ["Ba", 0.5005, 0.0138, 0.2684], ["O", 0.0352, 0.4935, 0.3772], ["Zr", 0.2069, 0.5492, 0.7359], ["O", 0.3129, 0.7029, 0.3512], ["O", 0.9241, 0.6919, 0.3036], ["Ba", 0.002, 0.6341, 0.047], ["Ba", 0.0116, 0.1034, 0.6442], ["Zr", 0.7106, 0.9457, 0.0745], ["O", 0.338, 0.5236, 0.8515], ["Ba", 0.1065, 0.6806, 0.428], ["O", 0.5815, 0.5418, 0.781], ["Ba", 0.5731, 0.2463, 0.0347], ["Ba", 0.9097, 0.9697, 0.8558], ["Zr", 0.4391, 0.6478, 0.7894], ["O", 0.9977, 0.1775, 0.8467], ["Ba", 0.2031, 0.7891, 0.9317], ["O", 0.7539, 0.3081, 0.1722], ["O", 0.5167, 0.7541, 0.6888], ["O", 0.3974, 0.3267, 0.4297], ["O", 0.6986, 0.9141, 0.9034], ["O", 0.4342, 0.4449, 0.2219], ["Ba", 0.9743, 0.4049, 0.8492], ["O", 0.3332, 0.5137, 0.6272], ["O", 0.2811, 0.9875, 0.9035], ["O", 0.5808, 0.038, 0.079], ["Ba", 0.4093, 0.537, 0.4267], ["Ba", 0.2753, 0.923, 0.6934], ["Ba", 0.9748, 0.9152, 0.1721], ["O", 0.9996, 0.8213, 0.9663], ["Zr", 0.6952, 0.4363, 0.8532], ["O", 0.803, 0.4307, 0.7236], ["O", 0.3264, 0.1297, 0.3073], ["Ba", 0.2283, 0.3292, 0.553]]}, "structure_after_r2scan": {"lattice_angstrom": [[12.605, 0.148, -0.106], [0.148, 12.318, 0.307], [-0.106, 0.307, 12.181]], "sites_fractional": [["Ba", 0.5378, 0.6109, 0.1339], ["O", 0.5848, 0.6431, 0.4326], ["O", 0.116, 0.5779, 0.8741], ["Ba", 0.4587, 0.7989, 0.5029], ["O", 0.6466, 0.7964, 0.1051], ["Zr", 0.7894, 0.4542, 0.0845], ["Ba", 0.7432, 0.2237, 0.6877], ["O", 0.7988, 0.3513, 0.9468], ["Ba", 0.6709, 0.9077, 0.6822], ["O", 0.7866, 0.7476, 0.7116], ["O", 0.5282, 0.2133, 0.251], ["O", 0.222, 0.6804, 0.1136], ["Ba", 0.7497, 0.0649, 0.4188], ["Ba", 0.413, 0.3262, 0.7726], ["O", 0.7464, 0.5505, 0.2121], ["O", 0.1659, 0.3843, 0.7369], ["O", 0.8438, 0.0262, 0.039], ["Ba", 0.0708, 0.3011, 0.2726], ["Ba", 0.984, 0.732, 0.7477], ["O", 0.5971, 0.9466, 0.4637], ["O", 0.6072, 0.3067, 0.8232], ["Ba", 0.9164, 0.2007, 0.0486], ["Ba", 0.1814, 0.0334, 0.3839], ["O", 0.3422, 0.2686, 0.957], ["Zr", 0.3868, 0.2918, 0.2716], ["O", 0.144, 0.8491, 0.2921], ["O", 0.9413, 0.4523, 0.1662], ["Ba", 0.2609, 0.1095, 0.0956], ["O", 0.6567, 0.2231, 0.5062], ["O", 0.2483, 0.3279, 0.1864], ["O", 0.2817, 0.7053, 0.744], ["Ba", 0.9658, 0.4115, 0.5609], ["O", 0.4463, 0.6921, 0.9492], ["O", 0.8181, 0.0424, 0.6246], ["Ba", 0.1967, 0.1758, 0.8302], ["O", 0.0581, 0.5849, 0.6363], ["O", 0.8184, 0.486, 0.4384], ["Ba", 0.6545, 0.3669, 0.3424], ["O", 0.3359, 0.961, 0.4929], ["Ba", 0.4564, 0.1287, 0.5129], ["O", 0.0815, 0.9127, 0.7121], ["O", 0.071, 0.1091, 0.1744], ["O", 0.0601, 0.2219, 0.4743], ["Ba", 0.7124, 0.5974, 0.5947], ["Ba", 0.7186, 0.7532, 0.3074], ["O", 0.8536, 0.5622, 0.9609], ["O", 0.3571, 0.8976, 0.1526], ["O", 0.7602, 0.9445, 0.2364], ["Ba", 0.7067, 0.7062, 0.9095], ["Zr", 0.8985, 0.5367, 0.306], ["O", 0.6401, 0.489, 0.004], ["Ba", 0.4651, 0.9075, 0.957], ["Zr", 0.268, 0.7834, 0.2225], ["Ba", 0.2955, 0.4635, 0.0277], ["O", 0.3145, 0.1689, 0.6621], ["Ba", 0.4971, 0.0057, 0.2666], ["O", 0.0386, 0.4859, 0.3835], ["Zr", 0.2043, 0.5463, 0.7272], ["O", 0.3327, 0.7031, 0.3502], ["O", 0.9242, 0.692, 0.2948], ["Ba", 0.0216, 0.6308, 0.0609], ["Ba", 0.006, 0.09, 0.6328], ["Zr", 0.7056, 0.9491, 0.0733], ["O", 0.3504, 0.5101, 0.8178], ["Ba", 0.1305, 0.6576, 0.4464], ["O", 0.5846, 0.5629, 0.7732], ["Ba", 0.5881, 0.2517, 0.0529], ["Ba", 0.9049, 0.9702, 0.8588], ["Zr", 0.4365, 0.6538, 0.797], ["O", 0.9806, 0.1832, 0.8258], ["Ba", 0.1991, 0.7976, 0.9255], ["O", 0.7557, 0.3118, 0.1687], ["O", 0.4889, 0.7969, 0.7256], ["O", 0.3914, 0.3224, 0.4292], ["O", 0.7008, 0.9168, 0.9038], ["O", 0.4527, 0.4394, 0.2191], ["Ba", 0.9716, 0.4208, 0.8432], ["O", 0.2707, 0.5319, 0.5719], ["O", 0.2828, 0.9873, 0.9019], ["O", 0.5765, 0.0425, 0.0724], ["Ba", 0.42, 0.5304, 0.4247], ["Ba", 0.2824, 0.9258, 0.6911], ["Ba", 0.973, 0.912, 0.1778], ["O", 0.0016, 0.8234, 0.9816], ["Zr", 0.6853, 0.4375, 0.8474], ["O", 0.7926, 0.4343, 0.7216], ["O", 0.3304, 0.1321, 0.2965], ["Ba", 0.2231, 0.3231, 0.5444]]}, "run_times": ["r²SCAN and HSE06 on the channel in our DFT code, 2 runs (3 to 12 atoms): 24 to 45 s each on 16 vCPUs (AMD EPYC, Intel Xeon).", "melt and quench of the film with PET-MAD, 16 runs (122 atoms): 1,256 to 3,727 s each on 4 vCPUs (AMD EPYC).", "relaxation of the sheet on the film with PET-MAD and D3, 16 runs (158 atoms): 261 to 761 s each on 4 vCPUs (AMD EPYC, Intel Xeon).", "r²SCAN+rVV10 relaxation of the stack in our DFT code, 16 runs (158 atoms): 106 to 368 s each on 16 vCPUs (AMD EPYC, Intel Xeon).", "melt, quench and vibrations of the glass with PET-MAD, on its energy's gradient, 6 runs (88 atoms): 2,381 to 2,729 s each on 4 vCPUs (AMD EPYC).", "r²SCAN relaxation of the glass in our DFT code, 6 runs (88 atoms): 186 to 476 s each on 16 vCPUs (AMD EPYC, Intel Xeon).", "levels of the glass in our DFT code, once with HSE06 and twice with dielectric-dependent PBE0, 6 runs (88 atoms): 244 to 349 s each on 16 vCPUs (AMD EPYC)."]}